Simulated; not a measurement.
{"formula": "SrNi2F8", "space_group": "C2", "property": "electric field gradients and quadrupole couplings", "method": {"name": "r²SCAN+U (U = 2.4 eV on Ni)", "program": "our DFT code", "known_error": "In our tests on 74 crystals, none a known magnet or with a U, 83 quadrupole couplings lay typically 10% from the measured ones, but small ones can be far off, and in four salts with nearly degenerate d orbitals Fe's Mössbauer splittings were mostly 1.6 to 3 times too large."}, "notes": ["The gradients are for atoms at rest. Vzz is the tensor's principal value of largest size. A coupling is the size of eQVzz/h, for the isotope's tabulated quadrupole moment Q (Stone, IAEA, INDC(NDS)-0833, 2021). A site's number counts its element's sites in the structure's order.", "The gradient at Ni is less sure than the known error says. In our repeats of gradients over 0.3 × 10²¹ V/m² that passed our other checks, our DFT code's and VASP's sizes differed by over a quarter at 17 of 48 sites of Ni and 12 of 44 of Ir, against 4% of all others.", "The gradients are those of the magnetic state, whose order, uneven filling of the orbitals or slight distortion can give a site a gradient or an asymmetry that the structure's symmetry forbids. Where it makes a site's atoms differ, the largest is given. An NQR line leaves out the hyperfine field of that order, which would split it.", "The remaining notes are on the crystal's structure and ground state.", "In our tests on five chlorides and bromides, the gap in r²SCAN with a U was up to 1.5 eV too narrow. We have tested no fluoride, whose gap may be several eV too narrow.", "r²SCAN+U can choose the wrong magnetic order, or give one to a crystal that really has none."], "caution": "Some of these results are doubtful; see the notes after them.", "values": {"sites": {"Sr": {"Vzz_1e21_V_per_m2": -2.81, "asymmetry": 0.85, "isotope": "87Sr", "quadrupole_coupling_size_MHz": 20.7, "highest_NQR_line_MHz": 3.24}, "Ni": {"Vzz_1e21_V_per_m2": -6.24, "asymmetry": 0.49, "Vzz_axis": "at 88° to its shortest bond (to F)", "isotope": "61Ni", "quadrupole_coupling_size_MHz": 24.4, "highest_NQR_line_MHz": 12.7}, "F1": {"Vzz_1e21_V_per_m2": 18.0, "asymmetry": 0.24}, "F2": {"Vzz_1e21_V_per_m2": 19.7, "asymmetry": 0.1}, "F3": {"Vzz_1e21_V_per_m2": 15.0, "asymmetry": 0.29}, "F4": {"Vzz_1e21_V_per_m2": 14.6, "asymmetry": 0.54}}}, "structure": {"cell": {"a": 11.849, "b": 4.778, "c": 5.237, "beta": 108.34}, "sites": [["Sr", "2a", 0, 0, 0], ["Ni", "4c", 0.2487, 0.0793, 0.7465], ["F", "4c", 0.1036, 0.4534, 0.1966], ["F", "4c", 0.1036, 0.2079, 0.699], ["F", "4c", 0.1931, 0.7608, 0.9262], ["F", "4c", 0.1936, 0.9133, 0.4111]], "relaxed_in": "r²SCAN+U (U = 2.4 eV on Ni)", "starting_structure": "a calculated one from the Open Quantum Materials Database"}, "ground_state": {"method": "r²SCAN+U", "program": "our DFT code", "energy_above_hull_meV_per_atom": 38, "magnetic_order": "ferromagnetic", "kind_of_order_is_decided_in_this_method": false}, "notes_on_the_results": {"notes": ["By Löwdin's projections, Ni's d orbitals hold 7.95 electrons, and dxy + dx²−y² − (dxz + dyz)/2 − dz² is −0.32, with z along the axis of Vzz. These counts move charge from anions to cations, so they compare only between sites with like neighbours, and to about 0.03 electron. A positive imbalance makes Vzz more positive, but uneven p orbitals, which aren't counted, often outweigh it.", "Where the asymmetry is near 1, Vzz's sign and axis say little.", "The remaining notes are on the crystal's structure and ground state.", "The magnetic order is undecided, since the lowest states are too close to rank with confidence.", "The gap depends on the order: in r²SCAN+U and on the same k-points, another state, with opposed spins and no net moment, has a gap that is 0.15 eV wider.", "The electrons with a U may settle in several states, and this is the lowest that a search found in this cell."]}, "run_times": {"this_property": ["Our DFT code, r²SCAN+U single point with electric field gradients (11 atoms, 384 k-points, spin-polarised): 53 s on 16 vCPUs (AMD EPYC).", "Our DFT code, r²SCAN+U single point (11 atoms, 384 k-points, spin-polarised): 60 s on 16 vCPUs (AMD EPYC).", "Together these used 30 vCPU-minutes."]}}